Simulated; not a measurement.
{"formula": "ZnGa2Te2Se2", "space_group": "P1", "property": "refractive index and optical absorption", "method": {"name": "r²SCAN+rVV10 by independent particles, moved to HSE06's gap, without excitons, local fields, phonons or spin–orbit coupling", "program": "dft", "known_error": "In our tests on 54 crystals with direct gaps over 1.2 eV, it missed the refractive index measured below the gap by 3% on average, while Abbe numbers were about a quarter too high, and absorption near the edge was often only half the measured."}, "notes": ["If p, d or f levels of Te form a band edge, spin–orbit coupling mixes them, which can shrink the spread between polarisations.", "The onsets share the error of HSE06's gap. In our tests on 150 semiconductors to which it gave 1 to 4 eV, HSE06 missed the measured gap by 0.3 eV on average, and was up to about 1 eV too narrow in ionic ones.", "The remaining notes are on the crystal's structure and ground state.", "The gap in r²SCAN+rVV10 is typically 20 to 30% too narrow, by our tests.", "With spin–orbit coupling a gap in r²SCAN+rVV10 is usually too narrow, so it needn't be nearer the real one than the gap without."], "caution": "Some of these results are doubtful; see the notes after them.", "values": {"refractive_index_at_long_wavelengths": 2.81, "electronic_permittivity": 7.9, "refractive_index_at_589_nm": 3.2, "refractive_index_at_589_nm_by_polarisation": {"at 41° from b": 3.11, "at 3° from a": 3.12, "at 29° from c": 3.35}, "birefringence_at_long_wavelengths": 0.08, "birefringence_at_589_nm": 0.247, "abbe_number": null, "onset_of_direct_absorption_at_1_per_μm_eV": 2.24, "onset_above_band_gap_eV": 0.13, "onset_of_direct_absorption_at_10_per_μm_eV": 2.84, "direct_absorption_at_589_nm_per_μm": 0.17, "efficiency_of_an_ideal_solar_cell_0.5_μm_thick_by_direct_absorption_percent": 17.3}, "structure": {"cell": {"a": 5.717, "b": 5.787, "c": 6.928, "alpha": 113.6, "beta": 113.98, "gamma": 90.07}, "sites": [["Zn", "1a", 0, 0, 0], ["Ga", "1a", 0.2722, 0.7675, 0.4973], ["Ga", "1a", 0.4993, 0.535, 0.9952], ["Te", "1a", 0.0995, 0.1506, 0.7246], ["Te", "1a", 0.868, 0.3905, 0.2714], ["Se", "1a", 0.3942, 0.9025, 0.2544], ["Se", "1a", 0.6319, 0.6291, 0.7386]], "relaxed_in": "r²SCAN+rVV10", "starting_structure": "a calculated one from the Open Quantum Materials Database"}, "ground_state": {"method": "r²SCAN+rVV10", "program": "dft", "energy_above_hull_meV_per_atom": 15, "magnetic_order": "none"}, "notes_on_the_results": {"notes": ["Every transition is moved up by 0.43 eV, which makes the least direct gap 2.10 eV, as in HSE06. That is also its band gap.", "The transition across r²SCAN+rVV10's least direct gap, at Γ, is allowed: its Kane energy 2|p|²/m is 3.82 eV, as a mean over polarisations.", "Some polarisation reaches 1 per μm at 2.13 eV, and at 2.44 eV all of them do, a spread of 0.31 eV. The first polarisation lies at 30° from c and the last at 42° from b, 83° apart.", "Up to 9 eV, the mean ε₂, smoothed, has peaks of 8.2 at 3.4 eV and 13 at 5.3 eV.", "Light of 589 nm lies above the direct gap, so the index there is the real part of a complex one, which we haven't tested and which can change fast with the wavelength. The mean index rises by 0.3911 from 656 to 486 nm, for an Abbe number of 5.6, which doesn't count, since the crystal absorbs at or near those wavelengths.", "Sunlight (AM1.5G) offers 12.4 mA/cm² above the band gap of 2.10 eV, of which a film 500 nm thick on a mirror, with no reflection at its front, absorbs 10.4. With only the radiative loss of a perfect absorber with that gap, a film's efficiency would be 17.3%.", "Spin–orbit coupling, which is left out, narrows the least direct gap by 0.17 eV, and may move the onsets by as much. The absorption at 589 nm could then be much stronger."]}, "run_times": {"this_property": ["HSE06 single point with band energies (7 atoms, 4×4×4 k-mesh, bands at 3 k-points): 43 s on 16 vCPUs (AMD EPYC).", "r²SCAN+rVV10 single point with independent-particle optics, 2 runs (7 atoms, 100 k-points): 49 s (1 k-point for the optics, 14 empty bands) and 12 min (35 empty bands) on 4 vCPUs (AMD EPYC).", "Together these used 62 vCPU-minutes."]}}